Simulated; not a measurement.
{"formula": "LiPrW2O8", "space_group": "P-1", "property": "band gap under pressure", "method": {"name": "r²SCAN, from cells of slightly less and more volume with the shape and atoms relaxed, at 0 K", "program": "our DFT code", "known_error": "In our tests of r²SCAN on nine mostly stiff crystals without moments, the gap's dE/d ln V was on average 1.0 eV from the measured one and its dE/dP 7 meV per GPa, though a soft crystal's error per GPa can be many times that; none of those tests used our PAW files with 4f in the core."}, "notes": ["The slopes leave out spin–orbit coupling, which can change them.", "The remaining notes are on the crystal's structure and ground state.", "Pr is calculated as trivalent, with its 4f electrons held in the core, so their moment and levels are left out. Its PAW file is pslibrary's, regenerated with an added f projector that was set by agreement with VASP.", "Pr's filled 4f level can really lie above the anions' bands, and narrow the gap greatly.", "The gap in r²SCAN is usually too narrow, unless a real 4f level lies inside it.", "The ground state's values with spin–orbit coupling are our DFT code's without it, plus the changes that VASP finds in r²SCAN, since our DFT code can't add it with our PAW files that hold 4f electrons in the core."], "caution": "The crystal's structure or ground state is in some doubt; see the notes after the results.", "structure": {"cell": {"a": 7.102, "b": 7.376, "c": 7.535, "alpha": 114.26, "beta": 115.34, "gamma": 91.09}, "sites": [["Li", "2i", 0.2537, 0.1717, 0.0007], ["Pr", "2i", 0.1816, 0.7873, 0.4583], ["W", "2i", 0.2568, 0.7944, 0.0261], ["W", "2i", 0.3565, 0.401, 0.7154], ["O", "2i", 0.0409, 0.8047, 0.0912], ["O", "2i", 0.1397, 0.4935, 0.8057], ["O", "2i", 0.181, 0.1476, 0.5695], ["O", "2i", 0.1805, 0.8658, 0.8098], ["O", "2i", 0.2923, 0.4895, 0.5185], ["O", "2i", 0.3861, 0.6699, 0.2571], ["O", "2i", 0.4448, 0.0324, 0.2471], ["O", "2i", 0.4848, 0.3275, 0.0125]], "relaxed_in": "r²SCAN", "starting_structure": "a measured one from the Crystallography Open Database"}, "values": {"gap_slope_with_pressure_meV_per_GPa": null, "gap_slope_with_log_volume_eV": null, "least_direct_gap_slope_with_log_volume_eV": null, "hydrostatic_bulk_modulus_GPa": null}, "ground_state": {"method": "r²SCAN", "program": "our DFT code", "energy_above_hull_meV_per_atom": 0, "band_gap_eV": 3.96, "band_gap_with_spin_orbit_eV": 3.91, "magnetic_order_without_4f_moments": "none"}, "notes_on_the_results": {"notes": ["Under pressure the structure rearranges, with atoms moving by up to 0.14 Å, so the numbers that follow may be far off, and don't count as results. With 2% less and more volume (steps of 0.02 in ln V), and the shape and atoms relaxed, the pressure changes by +1.79 and −1.40 GPa, which is a bulk modulus of 79.5 GPa. Each 1% of volume changes a by 0.27%, b by 0.28% and c by 0.32%, and the angles too. The r²SCAN gap changes by −8 meV when squeezed and by +16 meV when stretched. Those make no single slope. The squeezed side alone gives a dE/d ln V of 0.38 eV and the stretched side 0.79, and neither counts as a result. The least direct gap changes by −8 meV when squeezed and by +16 meV when stretched, so its dE/d ln V is 0.61 eV and its dE/dP is −7.6 meV per GPa.", "The remaining notes are on the crystal's structure and ground state.", "Learned potentials relaxed some other structures of this formula and put them higher, and DFT didn't calculate them, so one may still be lower."]}, "run_times": {"this_property": ["Our DFT code, r²SCAN relaxation in a fixed cell, 11 runs (24 atoms, 144 k-points): from 36 s (7 steps) to 1.9 min (6 steps) on 16 vCPUs, summing to 13 min.", "Our DFT code, r²SCAN single point with band energies, 3 runs (24 atoms, 36 k-points, bands at 39 k-points): 7 to 10 s each on 16 vCPUs, summing to 25 s.", "Together these used 3.4 vCPU-hours."]}}